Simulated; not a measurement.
{"formula": "Yb2Se3", "space_group": "Fddd", "property": "Bader charges", "method": {"name": "r²SCAN+rVV10, with Bader's analysis of the density", "program": "our DFT code", "known_error": "In our tests on over 100 crystals, our DFT code's and VASP's mean charges of an element differed by 0.01 e in the median, and by about 0.3 e at most, in perchlorates, where our DFT code's match a calculation with all the electrons."}, "notes": ["A Bader charge is not an oxidation state: in a salt it's usually smaller, and in an alloy it also counts how the atoms share the space.", "Our own script averages the atoms' charges, and gives any maximum of the density on a bond between two like atoms of a non-metal or metalloid to those atoms.", "Electrons between the atoms, as in an electride, count as an atom's unless the density has a maximum there.", "The values leave out spin–orbit coupling.", "The remaining notes are on the crystal's structure and ground state.", "A real form can lie above another if it is made at high pressure or temperature. DFT can also misrank two forms, as r²SCAN puts rutile above anatase, and hcp Co above bcc.", "r²SCAN binds trivalent Yb too weakly, by about 0.6 eV for each Yb atom beyond its usual error, and divalent YbCl₂ by 0.4, in our tests against measurement. It also puts Yb's filled 4f levels too high, which narrows the gap of a compound of divalent Yb or closes it.", "r²SCAN+rVV10 can give a metal moments that are too large, or that the real one lacks, and can choose the wrong order."], "caution": "The crystal's structure or ground state is in some doubt; see the notes after the results.", "values": {"mean_charges_e": {"Yb": 1.75, "Se": -1.17}, "mean_basin_volumes_Å3": {"Yb": 15.1, "Se": 35.6}}, "structure": {"origin_choice": 2, "cell": {"a": 8.013, "b": 11.293, "c": 24.292}, "sites": [["Yb", "16g", 0.125, 0.125, 0.0407], ["Yb", "16g", 0.125, 0.125, 0.3779], ["Se", "16e", 0.3679, 0.125, 0.125], ["Se", "32h", 0.1167, 0.3731, 0.2066]], "relaxed_in": "r²SCAN+rVV10", "starting_structure": "a measured one from the Crystallography Open Database"}, "ground_state": {"method": "r²SCAN+rVV10", "program": "our DFT code", "energy_above_hull_meV_per_atom": 93, "magnetic_order": "antiferromagnetic", "kind_of_order_is_decided_in_this_method": false}, "notes_on_the_results": {"notes": ["The remaining notes are on the crystal's structure and ground state.", "Another structure of this formula, one built by analogy with a form of Dy₂Se₃, in space group Pnma, lies 18 meV per atom below the crystal.", "The magnetic order is undecided, since the lowest states are too close to rank with confidence.", "With an open 4f shell on Yb, the crystal may really have a gap: in our tests r²SCAN left none in NaYbS₂, to which HSE06 gave 2.2 eV.", "Spin–orbit coupling takes the ground state's density of states at the Fermi level from 0.72 to 0.96 per eV per atom. So large a change may come from a sharp peak, and is then unreliable."]}, "run_times": {"this_property": ["Our DFT code, r²SCAN+rVV10 single point with Bader charges, with its SCF unconverged (20 atoms, 144 k-points, spin-polarised): 20 min on 16 vCPUs (AMD EPYC).", "Our DFT code, r²SCAN+rVV10 single point with Bader charges (20 atoms, 144 k-points, spin-polarised): 26 min on 32 vCPUs (AMD EPYC).", "Together these used 19 vCPU-hours."]}}